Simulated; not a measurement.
{"step": "H2* + Cl* → HCl* + H*", "face": "tetragonal MoSi₂(112)", "about": "Part of a network of reactions for the thermal atomic layer deposition of MoSi2 on itself. The slab was cut from the crystal at rev-vdW-DF2's lattice (a = 3.215, c = 7.867 Å), and is 8.3 Å thick, with its lowest 57% of atoms held and Si outermost. In rev-vdW-DF2 it had the lowest surface energy of 19 endings of 9 low-index faces that aren't polar, each in its smallest cell, at chemical potentials midway between those of the film's equilibria with its two neighbouring solids. In rev-vdW-DF2's tests of this slab with Cl, CO and an adatom, a finer k-mesh than the energies' moved an energy of adsorption by up to 0.02 eV (1.8%), a wider cell (where the site was the same) by 0.03 eV (2.3%), and more held layers by 0.09 eV (7.4%), where the percentages are of those energies' mean size. Its outer atoms shift off their symmetric places, in patterns that lie within 0.02 eV a cell of one another. The film is taken to be this form of the crystal, though it may grow in another, or be amorphous.", "method": "Plane-wave PAW DFT in our DFT code. rev-vdW-DF2 made the structures and vibrations, from starts that learned potentials proposed, and r²SCAN+rVV10, optB88-vdW and RPBE are single points on those structures. optB88-vdW is close kin to rev-vdW-DF2, so their agreement shows little, and RPBE has no dispersion, so it binds large fragments too weakly. A star marks what is adsorbed. Each fragment is alone in its cell on a clean face, where a film that grows is crowded and rough. Energies are electronic, with no zero-point energy unless they say so. The slab is Mo24Si60, with its lowest 48 atoms held, in a cell of 1.24 nm² by 27.5 Å, with a dipole correction. Its k-mesh is 2×2 shifted for structures and 3×3 for energies, which are extrapolated from a Gaussian smearing of 0.2 eV. Each energy had a search for lower electronic states. rev-vdW-DF2's also tested for a magnet, and the other methods have spin only where it found one. Wavenumbers are with the slab held still, so by the reduced mass the stretch of a bond to one of its atoms is too low, by up to about half where that atom is much the lighter. Reactants and products are each at their lowest found, and apart, from runs that aren't among those timed here. For a metal complex that any cycle doses, a whole silane, H2, O2, O3 and N2O, that is only among the forms in which it lands from the gas. Atoms count as bonded within 1.22 times the sum of their covalent radii plus 0.1 Å, and hollows of different stacking aren't told apart.", "search": "The learned potential PET-MAD began 18 scans and 40 guesses with the bonds half made, and refined the lowest, which it also tried at 24 other places. Another learned potential climbed from 32 copies of the lowest tops. DFT tried 3 of the lowest paths, and a lower one may exist. Moves between sites and conformers are taken to be faster than the step. One calculator jumped between all these structures, which is the likely cause of any warning on its trajectory's energy.", "known_errors": ["Against 15 barriers of small molecules on Ru, Rh, Ir and NiAl, derived from measurements (three are those of functionals that match molecular beams, one of them RPBE), the mean absolute error was 0.41 eV (46% of the mean size) in rev-vdW-DF2, 0.50 (55%) in r²SCAN+rVV10, 0.35 (39%) in optB88-vdW and 0.16 (18%) in RPBE. On average rev-vdW-DF2 put the 7 from the gas 0.56 eV (77%) too low, the 5 splittings on the surface 0.29 eV (31%) too low and the 3 recombinations 0.28 eV (22%) too high. In rev-vdW-DF2, 29 differences between them of over 0.2 eV (0.87 on average) were 58% off, and 86% had the right sign. So rev-vdW-DF2 missed our pass mark (0.2 eV and 25%, with differences under 50% off and 85% right in sign). RPBE met it. Trends between faces are barely tested. No measured case had a halogen, a precursor or a large ligand, or was on Mo or a silicide.", "A random 162 steps were searched again on PET-MAD alone, about three times as hard and from another seed. In rev-vdW-DF2 its top was over 0.1 eV lower (about 14% of a typical barrier) in 24, and that much higher in 11. Only 10 of the lower ones were converged saddles that lead to the products, and those were at most 0.5 eV lower.", "As a test of the program alone, VASP made r²SCAN+rVV10 single points on the same structures for 1099 steps of smaller fragments without spin. Its barriers differed from our DFT code's by a mean 0.004 eV (0.6% of their mean size), and by at most 0.03."], "outcome": "The top is a saddle that was converged on DFT's forces, with a negative curvature along its mode. DFT relaxations from its two sides gave the structures before and after it. Those could stop at 0.05 eV/Å, so either may be a shelf and no true minimum.", "top_above_the_reactants_eV": {"rev-vdW-DF2": 1.17, "r²SCAN+rVV10": 1.18, "optB88-vdW": 1.24, "RPBE": 1.29, "range": "0.12 eV, 10% of their mean size (0.07 eV without RPBE)"}, "reaction_energy_eV": {"rev-vdW-DF2": 0.77, "r²SCAN+rVV10": 0.75, "optB88-vdW": 0.8, "RPBE": 0.77, "range": "0.05 eV, 6% of their mean size (0.05 eV without RPBE)", "signs": "agree"}, "rates": {"about": "By transition-state theory, at kT/h over the highest in free energy of the top and the two sides, with no tunnelling, diffusion or count of equivalent paths. Where two fragments meet, a constant is per site, and is to be multiplied by both coverages. The adsorbate's atoms vibrate harmonically on a rigid slab, with imaginary modes and those under 50 cm⁻¹ raised to that, which understates the entropy of what is loosely bound.", "°C": [200, 300, 400], "forward": {"rev-vdW-DF2_zero_point_change_to_the_top_eV": 0.0, "rev-vdW-DF2_prefactor_over_the_top_at_300_°C_per_s": "1.3e+10", "log10_rate_constant_per_s": {"rev-vdW-DF2": [-2.2, -0.2, 1.2], "r²SCAN+rVV10": [-2.3, -0.3, 1.1], "optB88-vdW": [-2.9, -0.8, 0.7], "RPBE": [-3.5, -1.3, 0.3], "range": [1.3, 1.1, 0.9], "range_without_RPBE": [0.7, 0.6, 0.5]}}, "backward": {"rev-vdW-DF2_zero_point_change_to_the_top_eV": -0.07, "rev-vdW-DF2_prefactor_over_the_top_at_300_°C_per_s": "4.8e+11", "log10_rate_constant_per_s": {"rev-vdW-DF2": [8.2, 8.8, 9.2], "r²SCAN+rVV10": [7.8, 8.5, 8.9], "optB88-vdW": [7.8, 8.4, 8.9], "RPBE": [6.9, 7.7, 8.3], "range": [1.3, 1.1, 0.9], "range_without_RPBE": [0.4, 0.4, 0.3]}}}, "in_rev-vdW-DF2": {"apart": {"H2*": "no bond to the slab", "Cl*": "Cl to 1 Si", "HCl*": "no bond to the slab", "H*": "H to 1 Si"}, "along_the_path": {"before": {"eV_against_the_top_on_the_structures_mesh": -1.18, "parting_H1–H2_Å": 0.75, "forming_H1–Cl3_Å": 3.21, "bonded": "Cl to 1 Si"}, "top": {"eV_against_the_top_on_the_structures_mesh": 0.0, "parting_H1–H2_Å": 1.01, "forming_H1–Cl3_Å": 1.59, "bonded": "H to 1 Si; Cl to 1 Si"}, "after": {"eV_against_the_top_on_the_structures_mesh": -0.38, "parting_H1–H2_Å": 1.79, "forming_H1–Cl3_Å": 1.3, "bonded": "H to 1 Si"}}, "at_the_top": {"bonds_to_the_slab_Å": {"H2–Si(s)": [1.69], "Cl3–Si(s)": [2.58]}, "own_bonds_Å": {"H1–Cl3": 1.59}, "bader_charge_e": -0.62, "bader_charges_e": {"H1": 0.28, "H2": -0.43, "Cl3": -0.47}, "work_function_eV": {"clean": 4.58, "with_it": 4.7}, "largest_move_of_a_slab_atom_Å": 0.28, "wavenumbers_cm-1": "601i 56 121 215 476 822 905 1203 1442", "structure_Å": "H1 0.00 0.00 1.95; H2 0.62 -0.74 1.66; Cl3 -0.97 1.20 2.35; Si(s) 1.03 -1.08 0.05; Si(s) -1.88 1.93 0.04"}}, "run_times": ["a search for a fragment's poses with the learned potential PET-MAD (86 atoms): 152 s on 16 vCPUs (AMD EPYC).", "a search for a step's saddles with the learned potential PET-MAD (87 atoms): 2,007 s on 16 vCPUs (AMD EPYC).", "rev-vdW-DF2 search for a saddle and its ends in our DFT code, with the learned potential PET-MAD choosing the steps (87 atoms): 944 s on 16 vCPUs (AMD EPYC).", "rev-vdW-DF2 relaxation of a slab in our DFT code (84 atoms): 23 s on 16 vCPUs (AMD EPYC).", "rev-vdW-DF2 single point on a slab in our DFT code, with a search for lower electronic states, 3 runs (84 to 87 atoms): 18 to 323 s each on 16 vCPUs (AMD EPYC).", "r²SCAN+rVV10 single point on a slab in our DFT code, with a search for lower electronic states, 2 runs (84 to 87 atoms): 123 to 166 s each on 16 vCPUs (AMD EPYC).", "optB88-vdW single point on a slab in our DFT code, with a search for lower electronic states, 2 runs (84 to 87 atoms): 34 to 57 s each on 16 vCPUs (AMD EPYC).", "RPBE single point on a slab in our DFT code, with a search for lower electronic states, 2 runs (84 to 87 atoms): 23 to 43 s each on 16 vCPUs (AMD EPYC).", "searches for saddles and their ends with a learned potential, and not DFT (87 atoms): 21 s on one shared H100.", "rev-vdW-DF2 force constants of an adsorbate by finite differences in our DFT code (87 atoms): 371 s on 16 vCPUs (AMD EPYC)."]}